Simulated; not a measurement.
{"formula": "Sr2BiSbO6", "space_group": "C2/m", "property": "elastic stiffness", "method": {"name": "r²SCAN, from the stresses under strains of about 1% with the atoms relaxed, at 0 K", "program": "dft", "known_error": "In our tests of r²SCAN on semiconductors and insulators without moments, the bulk modulus was typically 6% from the measured one (167 crystals), and the shear modulus 4%, mostly too high (57)."}, "notes": ["The constants are the independent ones, in Voigt's notation, with x along a and y in the plane of a and b.", "The first three moduli are a polycrystal's, as Hill's means of Reuss's and Voigt's bounds, and they give the sound speeds and the Debye temperature. The hydrostatic bulk modulus is a single crystal's, in the limit of zero pressure. The minimum conductivity is Cahill's estimate of what vibrations alone would carry in the same solid fully disordered, at high temperature, and isn't the crystal's.", "An elastically stable crystal can still have unstable vibrations.", "The values leave out spin–orbit coupling.", "The remaining notes are on the crystal's structure and ground state.", "With spin–orbit coupling a gap in r²SCAN is usually too narrow, so it needn't be nearer the real one than the gap without."], "caution": "Some of these results are doubtful; see the notes after them.", "values": {"bulk_modulus_GPa": 135, "shear_modulus_GPa": 47.9, "young_modulus_GPa": 128, "poisson_ratio": 0.34, "elastically_stable": true, "elastic_constants_GPa": {"C11": 227, "C12": 66.1, "C13": 105, "C22": 212, "C23": 110, "C33": 222, "C44": 62.3, "C55": 67.2, "C66": 22.6, "C15": 9.1, "C25": -13.8, "C35": -22.4, "C46": -16.6}, "density_g_per_cm3": 6.77, "hydrostatic_bulk_modulus_GPa": 134, "bulk_modulus_bounds_GPa": [134, 136], "shear_modulus_bounds_GPa": [39.9, 55.8], "universal_anisotropy_index": 2.0, "bulk_over_shear_modulus": 2.82, "young_moduli_along_x_y_z_GPa": [171, 157, 135], "linear_compressibilities_along_x_y_z_per_TPa": [2.63, 2.98, 1.87], "longitudinal_sound_speed_km_per_s": 5.42, "transverse_sound_speed_km_per_s": 2.66, "mean_sound_speed_km_per_s": 2.99, "debye_temperature_K": 362, "minimum_lattice_thermal_conductivity_W_per_m_K": 0.99}, "structure": {"cell": {"a": 10.149, "b": 5.91, "c": 5.977, "beta": 124.51}, "sites": [["Sr", "4i", 0.246, 0, 0.7297], ["Bi", "2a", 0, 0, 0], ["Sb", "2d", 0, 0.5, 0.5], ["O", "4i", 0.2732, 0, 0.173], ["O", "8j", 0.0576, 0.2641, 0.3309]], "relaxed_in": "r²SCAN", "starting_structure": "a calculated one from the Alexandria database"}, "ground_state": {"method": "r²SCAN", "program": "dft", "energy_above_hull_meV_per_atom": 18, "magnetic_order": "none"}, "notes_on_the_results": {"notes": ["The crystal is so anisotropic that its polycrystal's shear modulus, and what follows from that, is only a rough guide.", "The remaining notes are on the crystal's structure and ground state.", "Another structure of this formula, one from Alexandria in space group P2_1/c, lies 13 meV per atom below the crystal.", "Without spin–orbit coupling, a wide gap in r²SCAN of an oxide of Bi is typically within about 10% of the measured edge of absorption."]}, "run_times": {"this_property": ["r²SCAN relaxation in a fixed cell for the elastic constants, 9 runs (10 atoms, 5×5×5 k-mesh): from 8 s (3 steps) to 15 s (4 steps) on 16 vCPUs (AMD EPYC), summing to 94 s."]}}